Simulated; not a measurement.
{"formula": "Y3AgGa2", "space_group": "P4/mmm", "property": "Bader charges", "method": {"name": "r²SCAN, with Bader's analysis of the density", "program": "our DFT code", "known_error": "In our tests on over 100 crystals, our DFT code's and VASP's mean charges of an element differed by 0.01 e in the median, and by about 0.3 e at most, in perchlorates, where our DFT code's match a calculation with all the electrons."}, "notes": ["Sites are numbered by element in the order of the structure's list, and are given only where an element's atoms differ by 0.05 e or more.", "A Bader charge is not an oxidation state: in a salt it's usually smaller, and in an alloy it also counts how the atoms share the space.", "Our own script averages the atoms' charges, and gives any maximum of the density on a bond between two like atoms of a non-metal or metalloid to those atoms.", "Electrons between the atoms, as in an electride, count as an atom's unless the density has a maximum there."], "structure": {"cell": {"a": 3.543, "c": 11.057}, "sites": [["Y", "1a", 0, 0, 0], ["Y", "2g", 0, 0, 0.33], ["Ag", "1d", 0.5, 0.5, 0.5], ["Ga", "2h", 0.5, 0.5, 0.169]], "relaxed_in": "r²SCAN", "starting_structure": "a calculated one from the Alexandria database"}, "values": {"mean_charges_e": {"Y": 1.51, "Ag": -1.45, "Ga": -1.54}, "charges_of_unlike_sites_e": {"Y1": 1.47, "Y2": 1.53}, "mean_basin_volumes_Å3": {"Y": 17.2, "Ag": 29.1, "Ga": 29.0}}, "ground_state": {"method": "r²SCAN", "program": "our DFT code", "energy_above_hull_meV_per_atom": 75, "magnetic_order": "none"}, "run_times": {"this_property": ["Our DFT code, r²SCAN single point with Bader charges (6 atoms, 588 k-points): 27 s on 4 vCPUs (Intel Xeon)."]}}